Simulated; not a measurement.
{"formula": "V5Ga", "space_group": "Cmmm", "property": "altermagnetism and spin splitting", "method": {"name": "r²SCAN", "program": "dft", "known_error": "Its classing of a given order agreed with a second analysis for all 137 antiferromagnets in our tests, so it is as sure as the calculated order and structure."}, "notes": ["In the calculated order, spins are opposed in all of the V2–V3 pairs at 2.56 Å and in none of the V3–V3 pairs at 2.60 Å. An element's sites are numbered as they come in the structure. The real crystal's pattern can be another.", "The remaining notes are on the crystal's structure and ground state.", "r²SCAN can give a metal moments that are too large, or that the real one lacks, and can choose the wrong order."], "caution": "The crystal's structure or ground state is in some doubt; see the notes after the results.", "structure": {"cell": {"a": 4.313, "b": 8.917, "c": 4.285}, "sites": [["V", "2a", 0, 0, 0], ["V", "4i", 0, 0.3261, 0], ["V", "4j", 0, 0.1689, 0.5], ["Ga", "2c", 0.5, 0, 0.5]], "relaxed_in": "r²SCAN", "starting_structure": "a calculated one from the Alexandria database"}, "values": {"is_altermagnet": false, "largest_spin_moment_within_a_sphere_μB": 0.98}, "ground_state": {"method": "r²SCAN", "program": "dft", "energy_above_hull_meV_per_atom": 74, "magnetic_order": "antiferromagnetic"}, "notes_on_the_results": {"notes": ["It isn't an altermagnet, since a translation takes one spin's atoms to the other's, which makes the two spins' bands the same at every k-point. None of the orders that were searched is one.", "The remaining notes are on the crystal's structure and ground state.", "Another structure of this formula, one from Alexandria in space group Cmmm too but with its atoms arranged differently, lies 48 meV per atom below the crystal."]}}